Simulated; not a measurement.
{"series": "Responses to fields and strains: Wurtzites with 4 Ga on cation sites, in a cell of 48 formula units, stress-free", "what_changes": "the host", "about": "These values are gathered from the members' own records, and the series may have further members that aren't given here. A pair of members is compared in the methods that have both. The methods disagree on it if two put it in opposite orders, each by more than any stated margin, and it's otherwise too close to tell if one is within that margin. Signs are counted likewise. A percentage is null where the mean size is within the margin. Agreement between methods doesn't show that they're right.", "quantities": [{"quantity": "the wurtzite phase's static permittivity along c", "methods_and_checks": ["DFT, for one domain at 0 K, from structures that the learned potential PET-MAD proposed. Each functional has its own relaxations. Against measurements, the static permittivity of stress-free cells in r²SCAN+rVV10 had errors of −35 to +15% (9 values) in AlN and its alloys."], "members": [{"member": "AlN", "r²SCAN+rVV10": 9.23, "r²SCAN": 9.26, "PBEsol": 9.87, "LDA": 9.59, "HSE06": 9.21}, {"member": "Al0.75Sc0.25N", "r²SCAN+rVV10": 11.97, "r²SCAN": 11.99, "PBEsol": 12.76, "LDA": 12.51, "HSE06": 11.84}, {"member": "Al0.67Sc0.33N", "r²SCAN+rVV10": 13.07, "r²SCAN": 13.04, "PBEsol": 14.0, "LDA": 13.84, "HSE06": 12.86}, {"member": "Al0.83Sc0.17N", "r²SCAN+rVV10": 10.96, "r²SCAN": 10.99, "PBEsol": 11.67, "LDA": 11.41, "HSE06": 10.87}], "agreement": {"margin": 0.05, "all methods": {"on_each_member's_sign": {"agree": 4, "disagree": 0}, "on_each_pair's_order": {"agree": 6, "disagree": 0}}, "r²SCAN against r²SCAN+rVV10": {"on_each_member's_sign": {"agree": 4, "disagree": 0}, "on_each_pair's_order": {"agree": 6, "disagree": 0}, "mean_difference": 0.0125, "mean_absolute_difference_as_percent_of_the_mean_size": 0.2, "mean_absolute_difference_in_changes_between_members_as_percent_of_their_mean_size": 1.5}, "PBEsol against r²SCAN+rVV10": {"on_each_member's_sign": {"agree": 4, "disagree": 0}, "on_each_pair's_order": {"agree": 6, "disagree": 0}, "mean_difference": 0.767, "mean_absolute_difference_as_percent_of_the_mean_size": 6.8, "mean_absolute_difference_in_changes_between_members_as_percent_of_their_mean_size": 7.6}, "LDA against r²SCAN+rVV10": {"on_each_member's_sign": {"agree": 4, "disagree": 0}, "on_each_pair's_order": {"agree": 6, "disagree": 0}, "mean_difference": 0.53, "mean_absolute_difference_as_percent_of_the_mean_size": 4.7, "mean_absolute_difference_in_changes_between_members_as_percent_of_their_mean_size": 10.5}, "HSE06 against r²SCAN+rVV10": {"on_each_member's_sign": {"agree": 4, "disagree": 0}, "on_each_pair's_order": {"agree": 6, "disagree": 0}, "mean_difference": -0.113, "mean_absolute_difference_as_percent_of_the_mean_size": 1.0, "mean_absolute_difference_in_changes_between_members_as_percent_of_their_mean_size": 4.9}}}, {"quantity": "the wurtzite phase's e33, in C/m²", "methods_and_checks": ["DFT, for one domain at 0 K, from structures that the learned potential PET-MAD proposed. Each functional has its own relaxations. Against measurements, the constants e of stress-free cells in r²SCAN+rVV10 had errors of −13 to +24% (14 values) in AlN and its alloys."], "members": [{"member": "AlN", "r²SCAN+rVV10": 1.42, "r²SCAN": 1.37, "PBEsol": 1.49, "LDA": 1.54, "HSE06": 1.44}, {"member": "Al0.75Sc0.25N", "r²SCAN+rVV10": 2.12, "r²SCAN": 2.05, "PBEsol": 2.21, "LDA": 2.33, "HSE06": 2.13}, {"member": "Al0.67Sc0.33N", "r²SCAN+rVV10": 2.46, "r²SCAN": 2.35, "PBEsol": 2.58, "LDA": 2.76, "HSE06": 2.44}, {"member": "Al0.83Sc0.17N", "r²SCAN+rVV10": 1.87, "r²SCAN": 1.8, "PBEsol": 1.94, "LDA": 2.03, "HSE06": 1.88}], "agreement": {"margin": 0.015, "all methods": {"on_each_member's_sign": {"agree": 4, "disagree": 0}, "on_each_pair's_order": {"agree": 6, "disagree": 0}}, "r²SCAN against r²SCAN+rVV10": {"on_each_member's_sign": {"agree": 4, "disagree": 0}, "on_each_pair's_order": {"agree": 6, "disagree": 0}, "mean_difference": -0.075, "mean_absolute_difference_as_percent_of_the_mean_size": 3.8, "mean_absolute_difference_in_changes_between_members_as_percent_of_their_mean_size": 5.3}, "PBEsol against r²SCAN+rVV10": {"on_each_member's_sign": {"agree": 4, "disagree": 0}, "on_each_pair's_order": {"agree": 6, "disagree": 0}, "mean_difference": 0.0875, "mean_absolute_difference_as_percent_of_the_mean_size": 4.4, "mean_absolute_difference_in_changes_between_members_as_percent_of_their_mean_size": 5.0}, "LDA against r²SCAN+rVV10": {"on_each_member's_sign": {"agree": 4, "disagree": 0}, "on_each_pair's_order": {"agree": 6, "disagree": 0}, "mean_difference": 0.197, "mean_absolute_difference_as_percent_of_the_mean_size": 10.0, "mean_absolute_difference_in_changes_between_members_as_percent_of_their_mean_size": 17.5}, "HSE06 against r²SCAN+rVV10": {"on_each_member's_sign": {"agree": 4, "disagree": 0}, "on_each_pair's_order": {"agree": 6, "disagree": 0}, "mean_difference": 0.005, "mean_absolute_difference_as_percent_of_the_mean_size": 0.8, "mean_absolute_difference_in_changes_between_members_as_percent_of_their_mean_size": 3.6}}}, {"quantity": "the wurtzite phase's d33 with its plane clamped, in pm/V", "methods_and_checks": ["DFT, for one domain at 0 K, from structures that the learned potential PET-MAD proposed. Each functional has its own relaxations. Against measurements, the constants d of stress-free cells in r²SCAN+rVV10 had errors of −22 to +28% (9 values) in AlN and its alloys."], "members": [{"member": "AlN", "r²SCAN+rVV10": 3.64, "r²SCAN": 3.53, "PBEsol": 4.13, "LDA": 4.09, "HSE06": 3.73}, {"member": "Al0.75Sc0.25N", "r²SCAN+rVV10": 8.32, "r²SCAN": 7.96, "PBEsol": 9.51, "LDA": 9.72, "HSE06": 8.4}, {"member": "Al0.67Sc0.33N", "r²SCAN+rVV10": 11.63, "r²SCAN": 10.91, "PBEsol": 13.62, "LDA": 14.38, "HSE06": 11.57}, {"member": "Al0.83Sc0.17N", "r²SCAN+rVV10": 6.4, "r²SCAN": 6.16, "PBEsol": 7.23, "LDA": 7.31, "HSE06": 6.5}], "agreement": {"margin": 0.05, "all methods": {"on_each_member's_sign": {"agree": 4, "disagree": 0}, "on_each_pair's_order": {"agree": 6, "disagree": 0}}, "r²SCAN against r²SCAN+rVV10": {"on_each_member's_sign": {"agree": 4, "disagree": 0}, "on_each_pair's_order": {"agree": 6, "disagree": 0}, "mean_difference": -0.358, "mean_absolute_difference_as_percent_of_the_mean_size": 4.8, "mean_absolute_difference_in_changes_between_members_as_percent_of_their_mean_size": 7.5}, "PBEsol against r²SCAN+rVV10": {"on_each_member's_sign": {"agree": 4, "disagree": 0}, "on_each_pair's_order": {"agree": 6, "disagree": 0}, "mean_difference": 1.12, "mean_absolute_difference_as_percent_of_the_mean_size": 15.0, "mean_absolute_difference_in_changes_between_members_as_percent_of_their_mean_size": 18.8}, "LDA against r²SCAN+rVV10": {"on_each_member's_sign": {"agree": 4, "disagree": 0}, "on_each_pair's_order": {"agree": 6, "disagree": 0}, "mean_difference": 1.38, "mean_absolute_difference_as_percent_of_the_mean_size": 18.4, "mean_absolute_difference_in_changes_between_members_as_percent_of_their_mean_size": 28.5}, "HSE06 against r²SCAN+rVV10": {"on_each_member's_sign": {"agree": 4, "disagree": 0}, "on_each_pair's_order": {"agree": 6, "disagree": 0}, "mean_difference": 0.0525, "mean_absolute_difference_as_percent_of_the_mean_size": 1.1, "mean_absolute_difference_in_changes_between_members_as_percent_of_their_mean_size": 1.9}}}, {"quantity": "the wurtzite phase's thickness coupling kt², in %", "methods_and_checks": ["DFT, for one domain at 0 K, from structures that the learned potential PET-MAD proposed. Each functional has its own relaxations. Against measurements, the coupling of stress-free cells in r²SCAN+rVV10 had errors of −4 to +94% (7 values) in AlN and its alloys."], "members": [{"member": "AlN", "r²SCAN+rVV10": 6.0, "r²SCAN": 5.6, "PBEsol": 6.6, "LDA": 6.9, "HSE06": 6.2}, {"member": "Al0.75Sc0.25N", "r²SCAN+rVV10": 14.3, "r²SCAN": 13.3, "PBEsol": 15.7, "LDA": 17.0, "HSE06": 14.6}, {"member": "Al0.67Sc0.33N", "r²SCAN+rVV10": 19.8, "r²SCAN": 18.1, "PBEsol": 22.1, "LDA": 24.4, "HSE06": 19.9}, {"member": "Al0.83Sc0.17N", "r²SCAN+rVV10": 11.0, "r²SCAN": 10.2, "PBEsol": 11.9, "LDA": 12.8, "HSE06": 11.3}], "agreement": {"margin": 0.15, "all methods": {"on_each_member's_sign": {"agree": 4, "disagree": 0}, "on_each_pair's_order": {"agree": 6, "disagree": 0}}, "r²SCAN against r²SCAN+rVV10": {"on_each_member's_sign": {"agree": 4, "disagree": 0}, "on_each_pair's_order": {"agree": 6, "disagree": 0}, "mean_difference": -0.975, "mean_absolute_difference_as_percent_of_the_mean_size": 7.6, "mean_absolute_difference_in_changes_between_members_as_percent_of_their_mean_size": 9.2}, "PBEsol against r²SCAN+rVV10": {"on_each_member's_sign": {"agree": 4, "disagree": 0}, "on_each_pair's_order": {"agree": 6, "disagree": 0}, "mean_difference": 1.3, "mean_absolute_difference_as_percent_of_the_mean_size": 10.2, "mean_absolute_difference_in_changes_between_members_as_percent_of_their_mean_size": 12.5}, "LDA against r²SCAN+rVV10": {"on_each_member's_sign": {"agree": 4, "disagree": 0}, "on_each_pair's_order": {"agree": 6, "disagree": 0}, "mean_difference": 2.5, "mean_absolute_difference_as_percent_of_the_mean_size": 19.6, "mean_absolute_difference_in_changes_between_members_as_percent_of_their_mean_size": 26.8}, "HSE06 against r²SCAN+rVV10": {"on_each_member's_sign": {"agree": 4, "disagree": 0}, "on_each_pair's_order": {"agree": 6, "disagree": 0}, "mean_difference": 0.225, "mean_absolute_difference_as_percent_of_the_mean_size": 1.8, "mean_absolute_difference_in_changes_between_members_as_percent_of_their_mean_size": 1.6}}}, {"quantity": "the wurtzite phase's C33, in GPa", "methods_and_checks": ["DFT, for one domain at 0 K, from structures that the learned potential PET-MAD proposed. Each functional has its own relaxations. Against measurements, the stiffness of stress-free cells in r²SCAN+rVV10 had errors of −16 to +14% (19 values) in AlN and its alloys."], "members": [{"member": "AlN", "r²SCAN+rVV10": 390.0, "r²SCAN": 389.0, "PBEsol": 360.0, "LDA": 378.0, "HSE06": 386.0}, {"member": "Al0.75Sc0.25N", "r²SCAN+rVV10": 255.0, "r²SCAN": 257.0, "PBEsol": 233.0, "LDA": 240.0, "HSE06": 254.0}, {"member": "Al0.67Sc0.33N", "r²SCAN+rVV10": 211.0, "r²SCAN": 215.0, "PBEsol": 190.0, "LDA": 192.0, "HSE06": 211.0}, {"member": "Al0.83Sc0.17N", "r²SCAN+rVV10": 292.0, "r²SCAN": 293.0, "PBEsol": 268.0, "LDA": 278.0, "HSE06": 290.0}], "agreement": {"margin": 1.5, "all methods": {"on_each_member's_sign": {"agree": 4, "disagree": 0}, "on_each_pair's_order": {"agree": 6, "disagree": 0}}, "r²SCAN against r²SCAN+rVV10": {"on_each_member's_sign": {"agree": 4, "disagree": 0}, "on_each_pair's_order": {"agree": 6, "disagree": 0}, "mean_difference": 1.5, "mean_absolute_difference_as_percent_of_the_mean_size": 0.7, "mean_absolute_difference_in_changes_between_members_as_percent_of_their_mean_size": 2.8}, "PBEsol against r²SCAN+rVV10": {"on_each_member's_sign": {"agree": 4, "disagree": 0}, "on_each_pair's_order": {"agree": 6, "disagree": 0}, "mean_difference": -24.2, "mean_absolute_difference_as_percent_of_the_mean_size": 8.4, "mean_absolute_difference_in_changes_between_members_as_percent_of_their_mean_size": 5.1}, "LDA against r²SCAN+rVV10": {"on_each_member's_sign": {"agree": 4, "disagree": 0}, "on_each_pair's_order": {"agree": 6, "disagree": 0}, "mean_difference": -15.0, "mean_absolute_difference_as_percent_of_the_mean_size": 5.2, "mean_absolute_difference_in_changes_between_members_as_percent_of_their_mean_size": 3.8}, "HSE06 against r²SCAN+rVV10": {"on_each_member's_sign": {"agree": 4, "disagree": 0}, "on_each_pair's_order": {"agree": 6, "disagree": 0}, "mean_difference": -1.75, "mean_absolute_difference_as_percent_of_the_mean_size": 0.6, "mean_absolute_difference_in_changes_between_members_as_percent_of_their_mean_size": 2.3}}}]}